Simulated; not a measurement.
{"material": "amorphous Si₆₇B₂₁Al₁₂ oxide", "family": "silicate glasses and oxynitrides", "design": {"base": "Si", "second": "B", "second_percent": 21, "third": "Al", "third_percent": 12, "fourth": null, "fourth_percent": 0, "nitrogen": 0}, "nominal_atomic_percent": {"Al": 4.23, "B": 7.41, "O": 64.73, "Si": 23.63}, "method": "One cell of this glass, which learned potentials quenched from the melt and DFT then relaxed. One cell's values scatter about the glass's. Springs kept the hot anions from pairing. So fast a quench leaves more disorder than a real glass has, and the composition may really crystallise or unmix. VASP then calculated the cells in r²SCAN+rVV10 at one k-point, without spin. A cell counts as relaxed if no force is over 0.15 eV/Å. A learned potential proposes how the ions follow a strain or a field, and directions in which it slides are pinned. That can leave one cell's modulus a fifth too high. The moduli are Voigt's averages, an upper bound. Neighbours are counted within 1.32 times the cation's usual distance to its three nearest anions, and their means are over the cations. The mean bond length averages each kind of bond's median. The formation energy is from the elements' crystals and molecules, whose runs had their own cutoff and k-meshes, with no correction. The electrons' responses are plain r²SCAN's. The spectrum is of independent electrons on a finer mesh, with the empty bands raised by HSE06's shift. Tauc's line is fitted where α is 30,000 to 200,000 per cm, and no gap is given where it ends well below the cells' lowest transitions. The index is at 633 nm, from ε∞ in a finite field, with that spectrum's dispersion.", "check_against_measurements": {"summary": "Against measurements on dense films and bulk glasses of oxides and oxynitrides, this method's mean error, and its root-mean-square error in a change, were: density 1% low and 5% (45 cases); Young's modulus 18% low and 21% (29 cases); index 1% high and 3% (34 cases); dielectric constant κ 3% low and 37% (76 cases); Tauc gap 13% low and 23% (31 cases, and 1 with no value). Over amorphous materials of all sorts, they were 1% high and 2% for 50 bond lengths, and 1% high and 13% for 53 coordination numbers. No formation energy or thermal conductivity was compared.", "properties": {"density": {"bar": "met", "least_change_taken_as_resolved": "12%"}, "Young's modulus": {"bar": "missed, with an error in a change of 21% (23% among films), against a bar of 11% and 64% for predicting no change", "least_change_taken_as_resolved": "26%"}, "refractive index": {"bar": "missed, with an error in a change of 4.1% among films, against a bar of 3.5% and 19% for predicting no change", "least_change_taken_as_resolved": "7%"}, "dielectric constant κ": {"bar": "missed, with an error in a change of 37% (45% among films), against a bar of 15% and 90% for predicting no change", "least_change_taken_as_resolved": "57%"}, "Tauc gap": {"bar": "missed, with an error in a change of 23%, against a bar of 9% and 39% for predicting no change", "least_change_taken_as_resolved": "26%"}, "mean bond length": {"bar": "missed, with an error in a change of 2.7% among films, against a bar of 2% and 22% for predicting no change", "least_change_taken_as_resolved": "4%"}, "mean coordination number": {"bar": "missed, with an error in a change of 13% (15% among films), against a bar of 10% and 69% for predicting no change", "least_change_taken_as_resolved": "17%"}}}, "atoms_in_the_cell": {"Al": 5, "B": 7, "O": 66, "Si": 24}, "density_g_per_cm3": 2.161, "youngs_modulus_gpa": 57.786, "mean_coordination": 3.778, "mean_bond_length_angstrom": 1.598, "formation_energy_ev_per_atom": -2.899, "static_dielectric_constant": 3.886, "refractive_index": 1.467, "tauc_gap_ev": 7.32, "bulk_modulus_gpa": 32.829, "shear_modulus_gpa": 23.945, "electronic_dielectric_constant": 2.129, "hse06_gap_between_levels_at_gamma_ev": 5.795, "failures": [], "structure_from_the_learned_potential": {"cubic_cell_side_angstrom": 11.495, "positions_angstrom": {"Al": [[2.759, 0.808, 8.809], [9.794, 0.816, 4.011], [7.125, 8.493, 2.192], [8.708, 0.535, 11.133], [4.62, 9.087, 0.561]], "B": [[7.104, 1.853, 6.952], [11.107, 0.926, 0.272], [1.587, 4.22, 3.526], [10.116, 5.461, 5.25], [5.975, 0.078, 0.115], [5.484, 6.205, 6.296], [2.95, 7.957, 7.762]], "O": [[2.563, 7.721, 6.46], [4.551, 2.853, 4.607], [2.142, 7.752, 3.877], [1.074, 4.847, 2.443], [1.197, 7.332, 1.525], [8.12, 2.765, 6.678], [6.287, 1.426, 5.932], [1.254, 8.847, 10.641], [1.411, 9.859, 2.47], [3.579, 8.528, 1.776], [4.361, 0.729, 8.167], [11.379, 0.2, 3.8], [10.27, 0.017, 0.51], [10.591, 11.218, 7.13], [10.867, 9.116, 3.826], [11.022, 1.661, 8.799], [9.826, 2.574, 4.659], [11.445, 6.746, 9.52], [1.156, 5.288, 11.35], [8.702, 7.872, 1.956], [10.839, 9.277, 8.967], [5.305, 10.689, 0.825], [8.576, 9.646, 7.704], [5.712, 7.493, 5.96], [10.861, 4.128, 9.862], [0.903, 3.099, 3.998], [6.252, 8.18, 0.603], [4.016, 9.25, 4.913], [6.131, 1.063, 3.254], [5.873, 5.795, 7.549], [6.938, 1.421, 8.213], [3.769, 7.067, 8.4], [0.152, 2.057, 6.353], [8.174, 6.505, 11.344], [10.379, 6.688, 4.79], [2.483, 2.514, 9.066], [7.378, 8.327, 9.649], [10.607, 8.658, 6.426], [10.241, 8.211, 11.31], [11.127, 4.63, 5.669], [4.15, 4.568, 9.084], [2.715, 4.613, 4.165], [8.792, 1.118, 2.628], [10.473, 5.979, 1.204], [5.798, 0.683, 10.43], [6.221, 10.392, 8.557], [3.926, 8.935, 10.524], [1.59, 0.329, 7.633], [5.732, 6.367, 10.164], [0.199, 1.97, 11.321], [7.231, 0.518, 0.786], [8.316, 10.748, 10.106], [7.194, 3.188, 4.239], [5.992, 8.129, 3.413], [2.512, 11.142, 10.096], [8.711, 11.353, 4.985], [6.401, 9.954, 5.28], [3.102, 3.828, 6.735], [2.485, 9.072, 8.361], [7.514, 10.282, 2.887], [1.504, 9.952, 5.12], [8.834, 4.959, 5.237], [4.878, 5.336, 5.422], [9.198, 2.11, 10.612], [1.592, 4.918, 8.669], [8.545, 8.639, 4.758]], "Si": [[0.563, 10.232, 3.809], [8.432, 3.402, 5.229], [2.841, 3.894, 8.382], [6.883, 7.308, 10.779], [0.613, 5.865, 1.276], [10.114, 8.266, 4.945], [5.498, 8.649, 4.85], [0.146, 0.9, 7.499], [4.882, 5.981, 8.831], [11.371, 3.096, 5.218], [10.63, 2.562, 10.046], [7.641, 9.782, 9.015], [11.343, 8.265, 10.119], [0.548, 5.275, 9.838], [2.527, 8.676, 5.155], [2.118, 8.368, 2.355], [5.975, 2.119, 4.5], [7.841, 10.08, 4.622], [7.382, 0.411, 2.448], [3.789, 4.143, 5.3], [10.188, 9.717, 7.57], [9.424, 7.135, 0.724], [5.755, 0.427, 8.797], [2.569, 9.55, 9.935]]}}, "structure_relaxed_by_dft": {"cubic_cell_side_angstrom": 11.424, "positions_angstrom": {"Al": [[2.715, 0.804, 8.735], [9.763, 0.849, 3.945], [7.108, 8.433, 2.212], [8.645, 0.51, 11.039], [4.599, 9.018, 0.605]], "B": [[7.093, 1.829, 6.926], [11.059, 0.901, 0.269], [1.625, 4.169, 3.477], [10.113, 5.454, 5.194], [5.903, 0.066, 0.128], [5.476, 6.199, 6.295], [2.914, 7.904, 7.749]], "O": [[2.52, 7.668, 6.449], [4.548, 2.867, 4.555], [2.082, 7.692, 3.881], [1.068, 4.733, 2.381], [1.17, 7.25, 1.521], [8.118, 2.736, 6.661], [6.267, 1.429, 5.901], [1.23, 8.813, 10.618], [1.427, 9.79, 2.43], [3.572, 8.389, 1.795], [4.315, 0.762, 8.091], [11.353, 0.256, 3.723], [10.221, 11.404, 0.452], [10.476, 11.159, 7.052], [10.773, 9.123, 3.772], [10.941, 1.597, 8.784], [9.812, 2.588, 4.614], [11.348, 6.732, 9.455], [1.176, 5.241, 11.231], [8.663, 7.764, 1.996], [10.75, 9.259, 8.926], [5.244, 10.628, 0.881], [8.494, 9.553, 7.626], [5.705, 7.494, 5.98], [10.771, 4.111, 9.758], [0.994, 3.033, 3.995], [6.24, 8.14, 0.619], [3.97, 9.197, 4.904], [6.111, 1.063, 3.225], [5.85, 5.769, 7.549], [6.914, 1.376, 8.182], [3.723, 7.009, 8.39], [0.157, 2.08, 6.362], [8.119, 6.425, 11.284], [10.35, 6.669, 4.683], [2.383, 2.499, 8.962], [7.303, 8.222, 9.566], [10.562, 8.592, 6.379], [10.154, 8.162, 11.27], [11.15, 4.637, 5.579], [4.097, 4.504, 9.031], [2.735, 4.636, 4.095], [8.763, 1.136, 2.56], [10.41, 5.874, 1.165], [5.688, 0.639, 10.367], [6.13, 10.293, 8.484], [3.905, 8.904, 10.493], [1.556, 0.268, 7.578], [5.658, 6.288, 10.169], [0.174, 1.985, 11.28], [7.179, 0.5, 0.754], [8.227, 10.644, 10.033], [7.192, 3.186, 4.222], [5.961, 8.095, 3.42], [2.483, 11.108, 10.058], [8.672, 11.334, 4.926], [6.355, 9.95, 5.256], [3.072, 3.815, 6.656], [2.458, 9.029, 8.342], [7.492, 10.218, 2.858], [1.476, 9.912, 5.088], [8.832, 4.951, 5.266], [4.879, 5.34, 5.407], [9.1, 2.103, 10.548], [1.556, 4.923, 8.548], [8.486, 8.604, 4.746]], "Si": [[0.573, 10.203, 3.755], [8.426, 3.397, 5.219], [2.787, 3.873, 8.29], [6.83, 7.235, 10.734], [0.62, 5.776, 1.24], [10.061, 8.232, 4.889], [5.465, 8.628, 4.853], [0.124, 0.879, 7.459], [4.834, 5.922, 8.813], [11.36, 3.083, 5.185], [10.537, 2.551, 9.989], [7.553, 9.682, 8.935], [11.249, 8.243, 10.076], [0.527, 5.257, 9.736], [2.484, 8.625, 5.147], [2.096, 8.278, 2.35], [5.963, 2.121, 4.468], [7.799, 10.052, 4.599], [7.353, 0.418, 2.41], [3.79, 4.154, 5.24], [10.109, 9.653, 7.509], [9.366, 7.052, 0.74], [5.695, 0.41, 8.733], [2.543, 9.513, 9.91]]}}, "run_times": ["melt and quench on the learned potential PET-MAD-S 1.6 (with VASP's single points, to correct its pressure), 6 runs (102 atoms): 3,004 to 6,319 s each on 4 vCPUs (AMD EPYC, Intel Xeon).", "r²SCAN+rVV10 relaxation in VASP, 6 runs (102 atoms): 223 to 921 s each on 16 vCPUs (AMD EPYC, Intel Xeon).", "r²SCAN response to a field in VASP, 4 runs (102 atoms): 682 to 1,760 s each on 16 vCPUs (AMD EPYC, Intel Xeon).", "r²SCAN+rVV10 force constants in VASP, 4 runs (102 atoms): 602 to 826 s each on 16 vCPUs (AMD EPYC).", "r²SCAN+rVV10 elastic constants in VASP, 6 runs (102 atoms): 654 to 1,047 s each on 16 vCPUs (AMD EPYC, Intel Xeon).", "HSE06 levels in VASP, 4 runs (102 atoms): 137 to 168 s each on 16 vCPUs (AMD EPYC, Intel Xeon).", "r²SCAN optical spectrum in VASP, 4 runs (102 atoms): 417 to 656 s each on 16 vCPUs (AMD EPYC, Intel Xeon).", "r²SCAN response to a field in VASP (again, by damped steps, as the Born charges had missed their sum rule), 3 runs (102 atoms): 944 to 2,363 s each on 16 vCPUs (AMD EPYC, Intel Xeon)."]}